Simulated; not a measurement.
{"formula": "C10H14Cu2I2N4Se2", "space_group": "P2_1/c", "property": "point defect", "of": {"defect": "Si on N's site", "site": ["N", "4e", 0.3733, 0.1358, 0.5443]}, "method": {"name": "r²SCAN+rVV10 supercell at one k-point, searched from several starting structures in PBEsol, corrected for its size, and set against HSE06's band edges", "program": "VASP 6.6.1, with our DFT code for the band edges and the permittivity, and pydefect 0.10.1 for the correction", "known_error": "Twenty-four acceptors' levels were 0.26 eV from measured ones on average, and mostly too deep; formation energies were 0.5 eV off for Schottky and Frenkel pairs, nearly all in halides, and a like calculation of neutral oxygen vacancies was 0.8 eV off."}, "notes": ["Charges from +1 to −1 were calculated, in a supercell of 136 atoms whose images lie 11.1 Å apart. There, at one mean-value k-point, away from Γ, VASP relaxed eleven defect structures with PBEsol, and then, with r²SCAN+rVV10, the best at each charge that the defect held. A relaxation stops, often at its first step in the second functional, once it is predicted to gain under 4 meV more in the first or 8 meV in the second, and that gain is counted. One that runs out of steps may have up to 50 meV left. The size correction (after Kumagai and Oba) uses a static permittivity of 4.5 to 5.1 by axis. Of two sites it is on the one that is lowest at a charge of −1, by 0.12 eV in PBEsol. Its other charges were started only there, and on another site its levels may differ.", "Only the nearest neighbours are listed, so longer bonds may be left out.", "The remaining notes are on the crystal's structure and ground state.", "r²SCAN binds monovalent Cu in halides too weakly against divalent Cu and the metal, by 0.3 to 0.5 eV for each Cu atom in our tests against measurement. So it makes the real CuCl, CuBr and CuI unstable, and halides with less Cu too stable.", "r²SCAN+rVV10 puts Cu's and Ag's filled d levels too high, so such a compound's gap is typically 0.6 to 1.1 eV too narrow, and can close."], "caution": "Some of these results are doubtful; see the notes after them.", "structure": {"cell": {"a": 9.788, "b": 10.547, "c": 7.909, "beta": 102.94}, "sites": [["Cu", "4e", 0.0642, 0.1213, 0.0348], ["C", "4e", 0.0485, 0.5316, 0.9493], ["C", "4e", 0.2384, 0.1262, 0.4576], ["C", "4e", 0.295, 0.5443, 0.1259], ["C", "4e", 0.4098, 0.0313, 0.6495], ["C", "4e", 0.4634, 0.2432, 0.5334], ["N", "4e", 0.1905, 0.0152, 0.5072], ["N", "4e", 0.3733, 0.1358, 0.5443], ["H", "4e", 0.0135, 0.5117, 0.8108], ["H", "4e", 0.0518, 0.634, 0.9702], ["H", "4e", 0.2768, 0.634, 0.182], ["H", "4e", 0.4188, 0.171, 0.0765], ["H", "4e", 0.4331, 0.7234, 0.8864], ["H", "4e", 0.4719, 0.243, 0.8996], ["H", "4e", 0.5136, 0.0214, 0.7307], ["Se", "4e", 0.1381, 0.2454, 0.3057], ["I", "4e", 0.209, 0.591, 0.5619]], "relaxed_in": "r²SCAN+rVV10", "starting_structure": "a measured one from the Crystallography Open Database"}, "values": {"stable_charges": null, "transition_levels": null, "formation_energy_with_fermi_level_at_valence_band_top_eV": null, "formation_energy_with_fermi_level_in_mid_gap_eV": null}, "ground_state": {"method": "r²SCAN+rVV10", "program": "our DFT code", "energy_above_hull_meV_per_atom": 210, "magnetic_order": "none"}, "notes_on_the_results": {"notes": ["The band edges are HSE06's, by our DFT code, 3.5 eV apart. Aligned by the mean electrostatic potential, HSE06's valence-band top lies 0.61 eV below r²SCAN+rVV10's, and its conduction-band bottom 0.35 eV above r²SCAN+rVV10's, whose gap is 2.59 eV with the supercell's settings. These values leave out spin–orbit coupling, which narrows the ground state's gap by 0.08 eV. Unless it is said below, a deep level stays put while those edges move, so its depth changes by that edge's shift.", "The defect's levels aren't settled, since at a charge of +1 a run didn't finish or didn't settle.", "The study goes on without counting those runs of the defect, so none of the numbers below is settled. As the Fermi level rises through the gap, the defect's charge goes from +1 to 0, then −1. (+1/0) lies 0.85 eV above the valence-band top and 2.70 eV below the conduction-band bottom. (0/−1) lies 1.45 eV above the valence-band top and 2.10 eV below the conduction-band bottom. A missing state could only deepen the acceptor level.", "At a charge of −1, it has 3 C at 1.75 to 1.84 Å, where N had 3 C at 1.35 to 1.45 Å, and lies 0.4 Å off the site, and 4 H atoms have moved 0.7 to 0.9 Å away from the defect's site. At a charge of 0, with one unpaired electron and 37% of the atoms' spin on one C, it has 3 C at 1.80 to 1.84 Å, where N had 3 C at 1.35 to 1.45 Å, and lies 0.7 Å off the site, and 2 H atoms have moved 0.8 to 1.0 Å off their sites. At a charge of +1, it has 3 C at 1.84 Å, where N had 3 C at 1.35 to 1.45 Å, and lies 0.9 Å off the site, and 2 H atoms have moved 0.8 to 1.0 Å off their sites.", "Formation energy, not settled: 3.92 eV with the Fermi level in mid-gap (3.39 eV at the valence-band top and 2.14 eV at the conduction-band bottom), with chemical potentials, counted from the elements at 0 K, of −2.52 eV for Si and −0.49 eV for N, in equilibrium with elemental C, solid NH₃ from the Materials Project, solid CH₄ from the Materials Project and solid Si₂N₃H from Alexandria. By these energies the crystal can't form from H₂, I₂ and N₂ at 1000 K and 1 bar (−0.71 eV for H, −1.06 eV for I and −1.03 eV for N), so, of the growths that its competing phases allow, the one that needs the least of those gases is taken, whether or not it is the best. These energies put the crystal 210 meV per atom above its competing phases of other formulas, so it is taken as level with them, which narrows the chemical potentials' range or fixes them.", "At a charge of 0 the defect can capture an electron from the conduction-band bottom, which frees 2.10 eV. Its luminescence isn't settled, since its levels aren't, so these numbers are only for information. The atoms then move, by 11.6 amu^½ Å in mass-weighted distance, and give 0.99 eV to phonons, so the emission peaks at 1.11 eV. Of that relaxation, 0.10 eV is the correction for the cell's size, mostly for the ions' polarisation beyond it. The motion and its forces are only those within the cell. By the forces that set off that motion, the phonons' mean energy is 44 meV, and so the Huang–Rhys factor is 22. That makes the band 0.49 eV wide at half its height in the cold, and 0.59 eV at 300 K. The two states' parabolas cross 0.31 eV up, which is the classical barrier to capture without light. Any error in HSE06's gap passes into these energies.", "At a charge of +1 at least one starting structure didn't settle, or rearranged the whole cell, and is left out."]}, "run_times": {"this_property": ["Our DFT code, r²SCAN single point, 2 runs (68 atoms): 11 s (12 k-points) and 23 s (48 k-points) on 16 vCPUs (AMD EPYC).", "Our DFT code, r²SCAN single point with band energies, 4 runs (68 atoms): from 15 s (12 k-points, bands at 17 k-points) to 41 s (12 k-points, bands at 63 k-points) on 16 vCPUs (AMD EPYC), summing to 98 s.", "Our DFT code, HSE06 single point with band energies (68 atoms, 12 k-points, bands at 2 k-points): 5.5 min on 32 vCPUs (AMD EPYC).", "Our DFT code, r²SCAN DFPT Γ-point phonons, permittivity and Born charges with their ground state (68 atoms, 24 k-points, further k-points of its own for the field's response): 7.0 min on 16 vCPUs (AMD EPYC).", "pydefect, finite-size charge corrections, 11 runs: 2 to 3 s each on 4 vCPUs (AMD EPYC), summing to 30 s.", "Its runs, timed or not, include those on the perfect crystal, and any on an element, but not those behind its hull of competing phases."]}}